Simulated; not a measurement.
{"material": "amorphous Ni₆₆W₃₄", "nominal_atomic_percent": {"Ni": 66.0, "W": 34.0}, "how_its_cells_were_made": "The learned potential PET-MAD-S 1.6 cooled 6 melts of about 100 atoms (starting temperature 2000 to 2300 K) at 18 to 160 K/ps, with its pressure corrected to DFT's, to 45% of their starting temperature, and then to 300 K in a few ps. VASP, in r²SCAN at one k-point, without spin, then relaxed each glass's atoms and volume at 0 K. So fast a quench leaves more disorder than a real glass has, and the composition may really crystallise or unmix.", "cells": 6, "density": {"method": "The volume that VASP's r²SCAN gave after the learned potential's quench.", "known_error": "Against 31 measured amorphous metals it was 3% high on average, and its root-mean-square error in a change was 9%.", "g_per_cm3": 13.6}, "resistivity": {"method": "Calculated by the Kubo–Greenwood formula, in r²SCAN without spin, by our plane-wave PAW DFT code, at 500 eV on a shifted 3×3×3 mesh. The formula's delta function is broadened to a half-width of 0.1 eV at 1/e of its height. The cells' conductivities are averaged over the axes and then over the cells. The structure is VASP's relaxed one, with no thermal motion, so the temperature enters only by the Fermi function. Spin–orbit coupling, localisation beyond the cell, and a real sample's impurities, voids and surfaces are left out.", "known_error": "It narrowly missed our bar on 93 measured amorphous metals with under 40% of Mn, Fe and Co. It was about 10% low on average, and the root-mean-square error of the logarithm was 26% (32% among films), against 53% for one constant. By a split made afterwards, the 71 that are based on transition metals give 21% against 28%, with 83% of clearly different pairs in the right order, where our bar is 85%. All ten that measure over 300 µΩ cm came out at 0.4 to 0.7 of that. Only one of the 93 held nitrogen, and none was a boride or phosphide of an early transition metal.", "numerical_tests": "In tests on other cells, a 4×4×4 mesh moved seven resistivities by −2 to +7%. In PBEsol, 200 atoms moved three glasses' by about 1%, and raised a better conductor's by 19%. Our own sum on VASP's matrix elements agreed within 3% in three cells, in r²SCAN and PBEsol.", "cautions": ["Some of these results are doubtful; see the notes after them."], "at_300_k_microohm_cm": 134.0, "its_standard_error_over_the_cells": 4.0, "by_cell_microohm_cm": {"1": 152.0, "2": 132.0, "3": 132.0, "4": 129.0, "5": 135.0, "6": 128.0}, "at_other_broadenings_microohm_cm": {"0.05 eV": 141.0, "0.2 eV": 130.0, "0.4 eV": 128.0}, "notes_on_the_results": {"cautions": ["In cells 4 and 6, Bragg reflections are stronger than in most of our glasses, and such partial order can lower the resistivity.", "In cell 1, the program found no broadening at which the conductivity is level at 300 K.", "Among the checked alloys that were calculated at 100 to 200 µΩ cm, one constant did as well as this method (22%), so a small difference from another such alloy may not be real."]}}, "thermal_conductivity": {"method": "The electrons' part is from the same Kubo–Greenwood sums, in r²SCAN without spin, by our plane-wave PAW DFT code. The vibrations' part is by the harmonic theory of Allen and Feldman, in r²SCAN without spin, by our plane-wave PAW DFT code. That relaxed the atoms of cells 1 and 2 again, and found the force constants by perturbation theory, at 500 eV and Γ with the levels smeared by 0.2 eV. They were interpolated to 4×4×4 wavevectors, and the theory's delta function was given a standard deviation of 0.58 meV. The structure is frozen at every temperature. Anharmonicity and the long free paths of sound waves are left out.", "known_error": "It failed our check on 17 totals from laboratories, with a root-mean-square error of the logarithm of 44%, against 42% for a guess from one resistivity for all. Without one paper's three Fe–Sn films, whose values are indirect, those are 27 and 39%. By a split made afterwards, the seven non-magnetic ones, all bulk glasses of Zr or Pd, give 9 and 15%, but are too few to judge by. The electrons' part has the resistivity's error. In five non-magnetic glasses the vibrations' part was 0.4 to 0.8 of what the measured total leaves after the Wiedemann–Franz law. Only room temperature was compared.", "total_at_300_k_w_per_m_k": 6.15, "electrons_part_at_300_k_w_per_m_k": 5.54, "their_lorenz_number_v2_per_k2": 2.47e-08, "vibrations_part_at_300_k_w_per_m_k": 0.61, "total_by_temperature_w_per_m_k": {"100 K": 2.28, "150 K": 3.29, "200 K": 4.26, "250 K": 5.21, "300 K": 6.15, "400 K": 8.02, "500 K": 9.87, "600 K": 11.7}}, "thermopower": {"method": "The same Kubo–Greenwood sums, in r²SCAN without spin, by our plane-wave PAW DFT code.", "known_error": "It isn't converged in the mesh or the broadening, and halving or doubling that flipped its sign in about a third of 270 alloys. In three papers' nine glasses, eight of them based on Ca or Ga, its sign was right, and its root-mean-square error was 4 µV/K, against 6 for guessing zero. It didn't follow their changes with composition.", "at_300_k_microvolt_per_k": 1.6, "its_standard_error_over_the_cells": 0.5, "at_other_broadenings_microvolt_per_k": {"0.05 eV": 1.8, "0.2 eV": 1.7}}, "density_of_states": {"method": "Our sums over the same levels, in r²SCAN without spin, by our plane-wave PAW DFT code, each broadened by exp(−x²/s²) with s = 0.15 eV, and counting both spins.", "known_error": "It wasn't checked against measurements. A measured Sommerfeld coefficient is larger than the bare one, by the electrons' coupling to vibrations and spins.", "at_the_fermi_level_per_ev_and_atom": 0.9, "bare_sommerfeld_coefficient_mj_per_k2_and_mole_of_atoms": 2.1, "by_depth_below_the_fermi_level_per_ev_and_atom": {"0.5 eV": 1.22, "1 eV": 1.6, "1.5 eV": 1.92, "2 eV": 1.8, "2.5 eV": 1.81, "3 eV": 1.95, "3.5 eV": 1.8, "4 eV": 1.23, "4.5 eV": 0.79, "5 eV": 0.87, "5.5 eV": 0.72, "6 eV": 0.33, "6.5 eV": 0.21, "7 eV": 0.12, "7.5 eV": 0.16, "8 eV": 0.07}}, "thermodynamics": {"method": "Our harmonic sums over the modes of cells 1 and 2, in r²SCAN without spin, by our plane-wave PAW DFT code, at constant volume and with no part for electrons or spins.", "known_error": "They weren't checked against measurements. They leave out anharmonicity, expansion, the glass transition and the configurational entropy.", "heat_capacity_j_per_g_k": {"100 K": 0.147, "150 K": 0.19, "200 K": 0.211, "250 K": 0.222, "300 K": 0.229, "400 K": 0.236, "500 K": 0.24, "600 K": 0.242}, "vibrational_entropy_at_300_k_j_per_k_and_mole_of_atoms": 32.7, "zero_point_energy_mev_per_atom": 33.4}, "notes_on_the_results": {"remarks": ["5 of the 6 melts showed Bragg peaks at first, and ended amorphous only when cooled again, faster."]}, "run_times": ["r²SCAN ground state and Kubo–Greenwood sums in our DFT code, 6 runs (100 atoms): 223 to 267 s each on 16 vCPUs (AMD EPYC).", "r²SCAN relaxation, perturbation theory and Allen–Feldman sums in our DFT code, 2 runs (100 atoms): 768 to 809 s each on 16 vCPUs (AMD EPYC)."]}